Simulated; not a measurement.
{"subject": "A step of wet etching: the Si–O bond of Si(CH=CH₂)(OH)₂–OSiH₃, attacked in water by OH⁻, with 3 further water molecules", "context": "The cluster is a free molecule that stands for one site of a low-k film or a silane's monolayer, with no lattice to hold it. The etchant is met in TMAH, KOH and ammonia baths. Clusters and etchants are crossed systematically, so this needn't be a workable etch, and one step's rate isn't a film's etch rate.", "cluster_smiles": "C=C[Si:1](O)(O)[O:2][SiH3]", "etchant_smiles": "[OH-:3]", "numbered_atoms": "1 is the centre, 2 leaves it, and 3 or an atom like it attacks. Protons on N, O, S and halogens are free to move, so the names are of the starting forms.", "total_charge": -1, "method": {"search": "A learned potential (OrbMol-v2), with a correction for the solvent that we fitted to DFT, searched at random for the complexes, intermediates and saddles, with protons passing directly or by way of the other molecules. It kept only paths on which the named etchant breaks the named bond, though a water may bind the centre too, and which leave the cluster's other bonds whole. So an attack by another of the molecules, on another bond or on a capping group may be faster. Most of that search ran on a quicker network that we taught to copy the potential, which then refined the lowest. All structures are closed shells, so no path by way of radicals, or of the solid's own electrons and holes, was searched.", "structures_and_vibrations": "B3LYP-D4 in PySCF, in a C-PCM continuum of water with SMD's radii (but at least 2 Å for metals), then converged the lowest candidates, followed each saddle downhill to both its ends by relaxations in short steps, and gave the vibrations, by differences of its forces. Its basis is def2-SVP on H to F, and def2-TZVP on heavier atoms without the main groups' f functions, with diffuse functions on N, chalcogens and halogens. Every structure, vibration and energy here is from DFT or beyond. ", "energies": "Final energies are single points by PySCF, in the def2-TZVPD basis with density fitting, in SMD's continuum of water at 25 °C, with SMD18's radii for Br and I and at least 2 Å for each metal. Elements past Kr have def2's scalar-relativistic core potentials, and there is no other relativity, no spin–orbit coupling and no counterpoise correction. The second continuum is C-PCM, with 1.2 times the van der Waals radii (1.32 Å for H, and at least 2.4 Å for metals) and no surface tensions. The values in a vacuum are on the same structures. There most ions with two or more negative charges don't bind their last electrons, which only the basis holds in. CCSD(T) is a composite estimate of its basis limit in a vacuum, with ωB97M-V's solvation energy added: Hartree–Fock in quadruple zeta, MP2's correlation extrapolated from triple and quadruple zeta (both by PySCF), and Psi4's DLPNO-CCSD(T) less its local MP2 in triple zeta, with its normal cut-offs, but for a tight one on pairs and looser ones on triples. The bases are jun-cc-pV(n+d)Z for H, B to F and Al to Cl, cc-pwCVnZ for the d block, and aug-cc-pwCVnZ less its highest diffuse shell for the heavier p block, with core potentials from Cu on. The d block's outer cores and the heavier p block's d shells are correlated, and other cores are frozen. On 14 small reactions of ours, the local approximation was 0.014 eV (0.6% of their mean size) from canonical CCSD(T) on average, and at most 0.04 eV (3%), and bound every complex a little too weakly.", "charges_and_bond_orders": "Charges, Wiberg's bond orders (both in intrinsic atomic orbitals) and frontier levels are ωB97M-V's in SMD. Atoms are numbered by their lines in that point's own structure, and angles are in degrees.", "free_energies": "A free energy adds to each method's energy the zero-point and thermal terms of a rigid rotor and harmonic oscillator, with Grimme's free-rotor entropy for soft modes, at 1 mol/L. Each state is the lowest arrangement that was found for it, with no symmetry number or entropy of conformers, so values are for one bond. Changes of conformer and of hydrogen bonds, the moves of protons away from an intermediate's centre or within the reactants' and products' complexes, and a metal's uptake of water are all taken to be fast.", "barriers_and_rates": "The barrier is the largest rise in free energy along the path, from the separate reactants, their complex, or any intermediate that is reached before that rise's top. B3LYP-D4, with estimated thermal terms, judges which minima off the path are so reached. But where such a minimum seemed deep enough to raise the barrier, and its way in lay within about 30 kJ/mol of that top, ωB97M-V at 25 °C settles it for all methods. Every method's barrier is along the path that is lowest by ωB97M-V, which needn't be its own lowest. Rates are Eyring's, with no tunnelling or recrossing. The continuum is that of pure water at 25 °C at every temperature, which is a rough stand-in for a hot or concentrated bath, and its own entropy is counted in the energy. Bringing molecules together costs a gas's entropy here, so a barrier from the separate reactants probably grows too fast with temperature, by roughly 15 kJ/mol in 100 K, and these rates give no reliable activation energy."}, "known_errors": "These calculations missed their check against measurements, in every method. On 31 measured rates of molecules in water, ωB97M-V's barriers are 13 kJ/mol (17%) off on average, which is over a hundredfold in rate. It orders 49 of 53 clearly different pairs of molecules' rates rightly, but its differences are about as far off as the measured ones are large. Against 19 etch rates of Si, Ge and their compounds, each taken as one site's barrier, it's 27 kJ/mol (30%) off, and orders only 16 of 21 clear pairs rightly, so it doesn't predict selectivities. Its 22 activation energies are 30 kJ/mol (51%) too low on average. No molecule tested an oxidation, fluoride's attack on Si, or any bond of Si or Ge but Si–O, and nothing tested HfO₂, ZrO₂, a low-k film or any III–V compound but AlN. For Si–O bonds, ωB97M-V's barriers are 13 kJ/mol (19%) too high on average for four methylsiloxanes with H₃O⁺ and OH⁻, but 30 (30%) too low against six etch rates of silica. Water's own path also runs in such a bath, so a barrier above water's doesn't mean that this etchant slows the step. In our own tests, three new searches in place of the one, with an earlier and less thorough way of following them up, moved 102 barriers by 4 kJ/mol (6%) on average, 13 of them by over 10, and by at most 26. Converging and vibrating the structures again in a triple-zeta basis on every atom moved 21 smaller cases' barriers by 1.2 kJ/mol (1.4%) on average, and by at most 4. The forces leave out the grid's response. Adding it, on a finer grid, moved 34 structures' free energies by 0.3 kJ/mol on average (0.4% of a typical barrier), and by at most 3.", "separate_reactants": {"about": "The zero of every level is the cluster alone at 1 mol/L, and the etchant together with its waters at 1 mol/L, each in the continuum.", "cluster": {"centre": "Si3", "centre's_charge": 1.85, "centre's_neighbours": [{"atoms": "Si3–O6", "group": "O(Si), which leaves", "length_ang": 1.632, "bond_order": 0.72, "charge": -1.02, "hydrogen_bonds_accepted": 0}, {"atoms": "Si3–C2", "group": "CH(C)", "length_ang": 1.841, "bond_order": 0.78, "charge": -0.62, "angle_from_the_leaving_atom": 110}, {"atoms": "Si3–O4", "group": "OH", "length_ang": 1.647, "bond_order": 0.74, "charge": -0.91, "hydrogen_bonds_accepted": 0, "angle_from_the_leaving_atom": 108}, {"atoms": "Si3–O5", "group": "OH", "length_ang": 1.642, "bond_order": 0.76, "charge": -0.91, "hydrogen_bonds_accepted": 0, "angle_from_the_leaving_atom": 112}], "highest_filled_eV": -10.318, "lowest_empty_eV": 0.797}, "etchant_with_its_waters": {"molecules": "OH⁻ + 3 H₂O", "highest_filled_eV": -9.85}}, "mechanism": "associative: the centre takes a new group, and the bond breaks afterwards", "lowest_path_found": [{"point": "the reactants' complex", "molecules": "Si₂C₂H₇O₃⁻ + 4 H₂O", "free_energy_at_25_C_kJ_per_mol": {"ωB97M-V": -10.4, "PBE0-D3(BJ)": -12.5, "r²SCAN-D4": -16.9, "LC-ωPBE-D3(BJ)": -4.6, "ωB97M-V in C-PCM": -13.0}, "energy_without_thermal_terms_by_ωB97M-V_kJ_per_mol": -86.4, "centre": "Si3", "centre's_charge": 1.76, "centre's_neighbours": [{"atoms": "Si3–O6", "group": "O(Si), which leaves", "length_ang": 1.669, "bond_order": 0.65, "charge": -1.03, "hydrogen_bonds_accepted": 0}, {"atoms": "Si3–C2", "group": "CH(C)", "length_ang": 1.86, "bond_order": 0.74, "charge": -0.6, "angle_from_the_leaving_atom": 106}, {"atoms": "Si3–O4", "group": "O", "length_ang": 1.594, "bond_order": 0.96, "charge": -1.08, "hydrogen_bonds_accepted": 2, "angle_from_the_leaving_atom": 110}, {"atoms": "Si3–O5", "group": "OH", "length_ang": 1.662, "bond_order": 0.72, "charge": -0.95, "hydrogen_bonds_accepted": 0, "angle_from_the_leaving_atom": 107}], "imaginary_modes_counted_as_real_per_cm": ["14i"]}, {"point": "saddle 1", "what": "Between the two ends of its descents, Si3–O8 forms.", "unstable_mode_per_cm": "177i", "that_mode_mostly_changes": ["Si3–O8"], "free_energy_at_25_C_kJ_per_mol": {"ωB97M-V": 43.5, "PBE0-D3(BJ)": 48.4, "r²SCAN-D4": 39.6, "LC-ωPBE-D3(BJ)": 52.0, "ωB97M-V in C-PCM": 37.5}, "energy_without_thermal_terms_by_ωB97M-V_kJ_per_mol": -34.6, "centre": "Si3", "centre's_charge": 1.76, "centre's_neighbours": [{"atoms": "Si3–O6", "group": "O(Si), which leaves", "length_ang": 1.687, "bond_order": 0.63, "charge": -1.03, "hydrogen_bonds_accepted": 0}, {"atoms": "Si3–C2", "group": "CH(C)", "length_ang": 1.863, "bond_order": 0.76, "charge": -0.59, "angle_from_the_leaving_atom": 102}, {"atoms": "Si3–O4", "group": "OH", "length_ang": 1.665, "bond_order": 0.73, "charge": -0.92, "hydrogen_bonds_accepted": 0, "angle_from_the_leaving_atom": 95}, {"atoms": "Si3–O5", "group": "OH", "length_ang": 1.665, "bond_order": 0.71, "charge": -0.9, "hydrogen_bonds_accepted": 1, "angle_from_the_leaving_atom": 98}, {"atoms": "Si3–O8", "group": "OH", "length_ang": 2.352, "bond_order": 0.22, "charge": -0.9, "hydrogen_bonds_accepted": 2, "angle_from_the_leaving_atom": 173}]}, {"point": "intermediate 1", "what": "an adduct", "molecules": "Si₂C₂H₉O₄⁻ + 3 H₂O", "free_energy_at_25_C_kJ_per_mol": {"ωB97M-V": 18.6, "PBE0-D3(BJ)": 26.4, "r²SCAN-D4": 18.7, "LC-ωPBE-D3(BJ)": 27.4, "ωB97M-V in C-PCM": 14.0}, "energy_without_thermal_terms_by_ωB97M-V_kJ_per_mol": -68.7, "centre": "Si3", "centre's_charge": 1.74, "centre's_neighbours": [{"atoms": "Si3–O6", "group": "O(Si), which leaves", "length_ang": 1.774, "bond_order": 0.53, "charge": -1.05, "hydrogen_bonds_accepted": 0}, {"atoms": "Si3–C2", "group": "CH(C)", "length_ang": 1.889, "bond_order": 0.74, "charge": -0.58, "angle_from_the_leaving_atom": 95}, {"atoms": "Si3–O4", "group": "OH", "length_ang": 1.714, "bond_order": 0.65, "charge": -0.89, "hydrogen_bonds_accepted": 1, "angle_from_the_leaving_atom": 89}, {"atoms": "Si3–O5", "group": "OH", "length_ang": 1.711, "bond_order": 0.65, "charge": -0.88, "hydrogen_bonds_accepted": 1, "angle_from_the_leaving_atom": 88}, {"atoms": "Si3–O10", "group": "OH", "length_ang": 1.804, "bond_order": 0.52, "charge": -0.91, "hydrogen_bonds_accepted": 1, "angle_from_the_leaving_atom": 172}]}, {"point": "saddle 2", "what": "Between the two ends of its descents, Si3–O6 breaks.", "unstable_mode_per_cm": "182i", "that_mode_mostly_changes": ["Si3–O6"], "free_energy_at_25_C_kJ_per_mol": {"ωB97M-V": 31.8, "PBE0-D3(BJ)": 37.1, "r²SCAN-D4": 30.2, "LC-ωPBE-D3(BJ)": 40.5, "ωB97M-V in C-PCM": 30.5}, "energy_without_thermal_terms_by_ωB97M-V_kJ_per_mol": -49.8, "centre": "Si3", "centre's_charge": 1.78, "centre's_neighbours": [{"atoms": "Si3–O6", "group": "O(Si), which leaves", "length_ang": 2.295, "bond_order": 0.22, "charge": -1.06, "hydrogen_bonds_accepted": 1}, {"atoms": "Si3–C2", "group": "CH(C)", "length_ang": 1.853, "bond_order": 0.76, "charge": -0.59, "angle_from_the_leaving_atom": 87}, {"atoms": "Si3–O4", "group": "OH", "length_ang": 1.671, "bond_order": 0.7, "charge": -0.89, "hydrogen_bonds_accepted": 1, "angle_from_the_leaving_atom": 79}, {"atoms": "Si3–O5", "group": "OH", "length_ang": 1.669, "bond_order": 0.71, "charge": -0.88, "hydrogen_bonds_accepted": 1, "angle_from_the_leaving_atom": 78}, {"atoms": "Si3–O11", "group": "OH", "length_ang": 1.692, "bond_order": 0.66, "charge": -0.94, "hydrogen_bonds_accepted": 0, "angle_from_the_leaving_atom": 169}]}, {"point": "the products' complex", "molecules": "SiC₂H₆O₃ + SiH₃O⁻ + 3 H₂O", "free_energy_at_25_C_kJ_per_mol": {"ωB97M-V": -9.5, "PBE0-D3(BJ)": -13.2, "r²SCAN-D4": -19.4, "LC-ωPBE-D3(BJ)": -2.2, "ωB97M-V in C-PCM": -17.2}, "energy_without_thermal_terms_by_ωB97M-V_kJ_per_mol": -88.3, "centre": "Si3", "centre's_charge": 1.79, "centre's_neighbours": [{"atoms": "Si3–O6", "group": "O(Si), which leaves", "length_ang": 3.545, "bond_order": 0, "charge": -1.03, "hydrogen_bonds_accepted": 3}, {"atoms": "Si3–C2", "group": "CH(C)", "length_ang": 1.846, "bond_order": 0.79, "charge": -0.6}, {"atoms": "Si3–O4", "group": "OH", "length_ang": 1.642, "bond_order": 0.78, "charge": -0.96, "hydrogen_bonds_accepted": 0}, {"atoms": "Si3–O5", "group": "OH", "length_ang": 1.653, "bond_order": 0.74, "charge": -0.95, "hydrogen_bonds_accepted": 0}, {"atoms": "Si3–O9", "group": "OH", "length_ang": 1.648, "bond_order": 0.75, "charge": -0.95, "hydrogen_bonds_accepted": 0}]}], "barrier": {"at_25_C_kJ_per_mol": {"ωB97M-V": 54.0, "PBE0-D3(BJ)": 60.9, "r²SCAN-D4": 56.4, "LC-ωPBE-D3(BJ)": 56.7, "ωB97M-V in C-PCM": 50.5}, "range_over_the_methods_kJ_per_mol": 10.4, "that_range_as_percent_of_ωB97M-V's_barrier": 19, "by_ωB97M-V_it_runs": "from the reactants' complex to saddle 1", "its_parts_by_ωB97M-V_kJ_per_mol": {"energy_in_a_vacuum": 44.5, "the_continuum": 7.3, "zero_point_energy": -1.6, "thermal_enthalpy": -2.4, "minus_T_times_entropy": 6.3}, "the_same_rise_by_the_structures'_B3LYP-D4_kJ_per_mol": 68.4}, "rates": [{"celsius": 25, "barrier_by_ωB97M-V_kJ_per_mol": 54.0, "log10_of_the_rate_per_second_with_1_mol_per_L_of_etchant": {"ωB97M-V": 3.3, "PBE0-D3(BJ)": 2.1, "r²SCAN-D4": 2.9, "LC-ωPBE-D3(BJ)": 2.9, "ωB97M-V in C-PCM": 3.9}, "log10_of_the_dilute_rate_constant_from_the_separate_reactants_by_ωB97M-V_L_per_mol_s": 5.2}, {"celsius": 80, "barrier_by_ωB97M-V_kJ_per_mol": 55.3, "log10_of_the_rate_per_second_with_1_mol_per_L_of_etchant": {"ωB97M-V": 4.7, "PBE0-D3(BJ)": 3.7, "r²SCAN-D4": 4.4, "LC-ωPBE-D3(BJ)": 3.4, "ωB97M-V in C-PCM": 5.3}}], "net_reaction": {"about": "That bond's reaction with the neutral reagent, between separate molecules in the continuum with no explicit water, each at 1 mol/L but for water, which is pure. Against eight measured equilibria, ωB97M-V's net reactions are 28 kJ/mol (109%) too favourable for the four in which HF replaces a borate's OH, and 6 (47%) off on average for the rest.", "smiles": "C=C[Si](O)(O)O[SiH3] + O >> C=C[Si](O)(O)O + O[SiH3]", "free_energy_at_25_C_kJ_per_mol": {"ωB97M-V": 5.2, "PBE0-D3(BJ)": 5.9, "r²SCAN-D4": 4.4, "LC-ωPBE-D3(BJ)": 7.7, "CCSD(T)": 7.3, "ωB97M-V in C-PCM": 6.1}, "energy_without_thermal_terms_by_ωB97M-V_kJ_per_mol": 19.0}, "starts_in_the_search": 8685, "series": ["Si(OH)₂R–OSiH₃, in which what changes is the group R on the centre", "Si(CH=CH₂)(OH)₂–OSiH₃ with each etchant"], "structures_ang": {"the separate cluster": ["C -1.118 0.999 1.695", "C -0.711 -0.279 1.630", "Si 0.383 -0.947 0.309", "O 1.824 -1.505 0.879", "O -0.372 -2.251 -0.342", "O 0.685 0.202 -0.809", "Si 0.195 1.122 -2.082", "H -1.760 1.365 2.504", "H -0.826 1.739 0.941", "H -1.037 -0.968 2.422", "H 2.472 -0.868 1.216", "H 0.104 -2.807 -0.979", "H 0.325 2.551 -1.716", "H 1.055 0.826 -3.252", "H -1.219 0.820 -2.415"], "the reactants' complex": ["C 2.686 1.037 -2.507", "C 1.740 0.096 -2.356", "Si 0.606 -0.063 -0.890", "O 0.725 -1.454 -0.121", "O -0.921 0.239 -1.475", "O 0.989 1.194 0.141", "Si 0.530 2.716 0.528", "O 0.385 -1.317 2.466", "O -1.253 -3.160 -0.125", "O -1.971 0.042 2.506", "O -2.880 -0.924 0.062", "H 2.852 1.812 -1.749", "H 3.339 1.078 -3.387", "H 1.636 -0.650 -3.158", "H 0.567 -1.357 1.469", "H -1.672 -0.131 -0.946", "H 1.641 3.371 1.258", "H 0.212 3.510 -0.687", "H -0.671 2.695 1.404", "H -1.086 -0.409 2.537", "H -1.295 -3.589 -0.992", "H 1.123 -0.816 2.841", "H -1.767 0.983 2.393", "H -0.461 -2.530 -0.175", "H -2.428 -1.800 0.012", "H -2.626 -0.572 0.949"], "saddle 1": ["C 2.409 0.422 -2.285", "C 1.911 0.231 -1.053", "Si 0.106 0.407 -0.626", "O -0.486 1.879 -0.120", "O -0.643 -0.970 -0.066", "O -0.614 0.462 -2.150", "Si -1.209 -0.607 -3.230", "O 0.896 0.502 1.588", "O -2.798 -0.293 1.703", "O -0.947 0.991 3.368", "O 0.804 -2.004 2.073", "H 1.771 0.700 -3.131", "H 3.479 0.314 -2.502", "H 2.616 -0.044 -0.260", "H -0.185 2.025 0.792", "H -0.207 -1.442 0.680", "H -1.289 0.061 -4.554", "H -0.338 -1.806 -3.358", "H -2.572 -1.062 -2.850", "H -1.091 1.947 3.414", "H -2.172 -0.556 0.999", "H 1.768 0.914 1.660", "H -0.185 0.867 2.708", "H -2.221 0.190 2.340", "H 0.252 -2.135 2.858", "H 0.943 -0.992 2.003"], "intermediate 1": ["C -2.437 2.328 0.886", "C -1.908 1.132 1.193", "Si -0.587 0.185 0.231", "O -1.067 -0.655 -1.183", "O 1.019 0.139 0.820", "O -0.122 1.558 -0.792", "Si 0.885 2.815 -0.600", "O 0.637 -3.504 0.887", "O 0.717 -2.710 -1.789", "O -0.878 -1.327 1.171", "O 2.722 -0.777 -1.226", "H -2.110 2.898 0.010", "H -3.225 2.791 1.493", "H -2.313 0.640 2.089", "H -1.026 -0.068 -1.952", "H 1.147 -0.540 1.497", "H 0.917 3.330 0.798", "H 2.287 2.488 -0.984", "H 0.437 3.933 -1.476", "H 0.085 -2.680 1.035", "H 0.034 -2.013 -1.650", "H 0.775 -3.132 -0.902", "H -1.794 -1.634 1.125", "H 1.472 -3.334 1.348", "H 2.203 -0.365 -0.500", "H 2.129 -1.498 -1.530"], "saddle 2": ["C -0.532 -1.915 -2.597", "C 0.241 -1.867 -1.502", "Si 0.732 -0.307 -0.629", "O -0.097 1.067 -1.094", "O 1.323 -0.447 0.926", "O -1.195 -0.540 0.596", "Si -2.357 -1.652 0.537", "O -1.370 1.636 2.167", "O 0.584 3.209 0.678", "O 2.642 1.763 1.912", "O 2.243 0.074 -1.288", "H -0.970 -1.011 -3.036", "H -0.772 -2.859 -3.102", "H 0.644 -2.812 -1.112", "H -1.011 0.999 -0.768", "H 0.564 -0.626 1.510", "H -3.160 -1.626 -0.726", "H -1.856 -3.054 0.675", "H -3.342 -1.454 1.648", "H -1.334 0.815 1.601", "H 1.368 2.813 1.120", "H 0.392 2.583 -0.052", "H 3.501 1.829 1.467", "H 2.248 0.921 1.579", "H -0.738 2.246 1.736", "H 2.250 0.217 -2.245"], "the products' complex": ["C 1.989 -0.269 -4.050", "C 0.770 -0.311 -3.487", "Si 0.429 -0.048 -1.692", "O -0.239 -1.401 -1.048", "O -0.633 1.213 -1.565", "O -0.772 -1.095 1.475", "Si -1.323 -2.222 2.489", "O 1.499 0.282 1.743", "O 1.852 0.311 -0.942", "O 0.165 2.762 2.074", "O -1.784 1.224 0.918", "H 2.142 -0.433 -5.123", "H 2.889 -0.067 -3.459", "H -0.089 -0.518 -4.141", "H -1.487 0.295 1.200", "H -1.130 1.285 -0.711", "H -2.629 -1.842 3.113", "H -1.548 -3.538 1.815", "H -0.380 -2.486 3.620", "H 0.672 -0.280 1.726", "H 1.160 1.186 1.924", "H 1.817 0.324 0.053", "H -0.618 2.316 1.668", "H 0.459 3.403 1.408", "H -0.472 -1.356 -0.061", "H -2.742 1.265 1.052"]}, "run_times": ["search by a learned potential (OrbMol-v2) plus a model of solvation (26 atoms): 802 s on 32 vCPUs (AMD EPYC).", "convergence of saddles, with the descents to their ends, by B3LYP-D4 in C-PCM water, in PySCF, 2 runs (26 atoms): 478 to 841 s each on 8 vCPUs (AMD EPYC).", "relaxation of the lowest candidates by B3LYP-D4 in C-PCM water, in PySCF, 3 runs (26 atoms): 429 to 553 s each on 8 vCPUs (AMD EPYC, Intel Xeon).", "vibrations by B3LYP-D4 in C-PCM water, in PySCF, 6 runs (15 to 26 atoms): 150 to 888 s each on 16 vCPUs (AMD EPYC, Intel Xeon).", "search by a learned potential (OrbMol-v2) plus a model of solvation, 3 runs (11 to 15 atoms): 78 to 298 s each on 16 vCPUs (AMD EPYC).", "relaxation of the lowest candidates by B3LYP-D4 in C-PCM water, in PySCF, 5 runs (3 to 15 atoms): 17 to 187 s each on 4 vCPUs (AMD EPYC).", "vibrations by B3LYP-D4 in C-PCM water, in PySCF, 4 runs (3 to 12 atoms): 7 to 197 s each on 4 vCPUs (AMD EPYC).", "search by a learned potential (OrbMol-v2) plus a model of solvation, 2 runs (3 to 6 atoms): 10 to 18 s each on 4 vCPUs (AMD EPYC).", "def2-TZVPD single points in PySCF, in four functionals in SMD water, and in ωB97M-V also in C-PCM and a vacuum, 10 runs (3 to 26 atoms): 18 to 1,153 s each on 4 vCPUs (AMD EPYC)."]}